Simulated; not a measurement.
{"material": "WB on GaAs(001)", "family": "metallic compounds on III–V and II–VI semiconductors", "design": {"semiconductor": "GaAs", "face": "(001)", "contact": "WB"}, "name": "WB on GaAs(001)", "semiconductor": "GaAs", "semiconductor_face": "(001)", "contact": "WB", "contact_structure": "relaxed from COD 9008954", "contact_space_group": "I4_1/amd", "spin": "none, so any magnetic order is left out", "terminating_element": null, "segregated_element": null, "method": "Periodic cells of alternating semiconductor and contact, each with two interfaces and its own orientation of the contact, which takes the strain. The learned potential PET-MAD chose each cell's endings and arrangement. Our DFT code then relaxed all but the semiconductor's middle in r²SCAN (PAW, 480 eV). A barrier joins r²SCAN's Fermi level to the bulk's HSE06 band edges through the electrostatic potential in that middle, with spin–orbit coupling in the valence edge. It and the interface energy are means of the cell's two interfaces. The interface energy is against the bulk semiconductor and the strained contact, whose strain energy is the learned potential's, at the chemical potentials given, which are in the middle of any range that is left free, and against the pure element for any added atoms. That with no reservoir has each cell at the potentials that favour it least, of those that the two crystals allow. A relaxation has settled once its forces are under 0.12 eV/Å and the next step promises under 0.03 eV, or once they are under 0.35 eV/Å and two steps have gained under 0.03 eV.", "check_against_measurements": {"summary": "This method failed its comparison with measurements on such contacts. Against 47 published barriers of cleanly laid contacts on III–V crystals, nearly all pure metals and two on an antimony-covered face, it was 0.30 eV off (root mean square), and 0.19 eV too low on average. The difference between two contacts on one crystal was 0.22 eV off, which is worse than the 0.17 eV of predicting none, though the difference between two semiconductors under one metal did beat that. These compounds, the ordered alloys and interface energies are unchecked. So these values are this method's, and aren't known to be a real contact's.", "properties": {}}, "notes": ["with one cell, the barrier is that of the arrangement found, and another search could give a different one", "arsenic's chemical potential is against its layers as r²SCAN relaxed them, which lie much further apart than in grey arsenic", "every interface is clean and at 0 K; the search lets the outer 3 to 4 Å of each crystal mix, which for a reactive metal can take up most or all of the contact, as that may be only 11 Å thick", "the search is short and can miss the lowest arrangement, and the barriers have no image lowering or band bending", "the k-mesh is shifted to leave out the zone's centre, so states at a band's very edge aren't sampled; a negative barrier means that the Fermi level lies in the band, and its size is rough", "VASP supplied the band edges' small steps from the k-mesh to the true extrema, and the spin–orbit shift"], "caution": "Some of these results are doubtful; see the notes after them.", "electron_barrier_eV": 0.87, "hole_barrier_eV": 0.35, "hse06_band_gap_eV": 1.23, "interface_energy_J_per_m2": 2.05, "interface_energy_with_no_reservoir_J_per_m2": 2.41, "values_are": "means over the cells", "cells_without_a_result": 0, "barrier_standard_error_eV": 0.14, "barrier_standard_error_is": "from the 0.14 eV by which such a contact's cells usually scatter", "chemical_potentials_against_the_elements_eV": {"Ga": -0.45, "As": -0.45, "W": -0.38, "B": -0.38}, "cells": [{"contact_face": "(001)", "contact_strains_percent": [1.3, 1.3], "area_angstrom2": 80.4, "formula": "As47B64Ga40W63", "electron_barrier_eV": 0.87, "hole_barrier_eV": 0.35, "interface_energy_J_per_m2": 2.05, "rough_electron_barriers_at_the_semiconductors_upper_and_lower_faces_from_the_field_in_its_middle_eV": [0.76, 0.98], "k_mesh": [4, 4, 1], "largest_force_eV_per_angstrom": 0.067, "relaxation_settled": true, "thickest_mixed_layer_angstrom": 0.0, "contact_atoms": 127, "contact_atoms_over_3.6_angstrom_from_the_semiconductors": 92, "structure_from_the_learned_potential": {"lattice_angstrom": [[4.01, 8.019, 0.0], [-8.019, 4.01, 0.0], [-0.577, -3.533, 41.345]], "species": ["W", "W", "W", "W", "W", "W", "W", "W", "B", "B", "B", "B", "B", "B", "B", "B", "B", "B", "B", "B", "B", "B", "B", "B", "W", "W", "W", "W", "W", "W", "W", "W", "As", "As", "As", "As", "As", "As", "Ga", "Ga", "Ga", "Ga", "Ga", "As", "As", "As", "As", "As", "Ga", "Ga", "Ga", "Ga", "Ga", "As", "As", "As", "As", "As", "Ga", "Ga", "Ga", "Ga", "Ga", "As", "As", "As", "As", "As", "Ga", "Ga", "Ga", "Ga", "Ga", "As", "As", "As", "As", "As", "Ga", "Ga", "Ga", "Ga", "Ga", "As", "As", "As", "As", "As", "Ga", "Ga", "Ga", "Ga", "Ga", "As", "As", "As", "As", "As", "Ga", "Ga", "Ga", "Ga", "Ga", "As", "As", "As", "As", "As", "Ga", "Ga", "Ga", "Ga", "Ga", "As", "As", "As", "As", "As", "As", "W", "W", "W", "W", "W", "W", "W", "B", "B", "B", "B", "B", "B", "B", "B", "B", "B", "B", "B", "B", "B", "B", "B", "W", "W", "W", "W", "W", "W", "W", "W", "W", "W", "W", "W", "W", "W", "W", "W", "B", "B", "B", "B", "B", "B", "B", "B", "B", "B", "B", "B", "B", "B", "B", "B", "W", "W", "W", "W", "W", "W", "W", "W", "W", "W", "W", "W", "W", "W", "W", "W", "B", "B", "B", "B", "B", "B", "B", "B", "B", "B", "B", "B", "B", "B", "B", "B", "W", "W", "W", "W", "W", "W", "W", "W"], "cartesian_positions_angstrom": [[-3.99, 2.06, -15.72], [-5.012, 5.072, -15.706], [-7.998, 4.058, -15.706], [-0.987, 3.082, -15.677], [-1.982, 6.069, -15.691], [1.045, 7.056, -15.708], [-2.978, 9.053, -15.668], [-5.994, 8.07, -15.654], [-1.977, 1.066, -15.017], [-0.978, 8.078, -15.017], [-2.989, 4.057, -15.018], [-3.994, 7.06, -15.003], [-7.023, 6.079, -14.977], [-6.003, 3.044, -15.003], [0.023, 5.073, -15.0], [-4.966, 10.058, -14.969], [0.552, 8.564, -14.06], [-0.523, 1.575, -13.967], [-4.521, 3.569, -14.049], [-5.548, 6.593, -13.904], [-1.53, 4.573, -13.892], [-3.448, 10.552, -13.947], [-2.434, 7.565, -13.885], [1.576, 5.536, -13.9], [-6.563, 4.58, -13.323], [-3.553, 5.573, -13.344], [-0.411, 6.568, -13.34], [-2.546, 2.552, -13.289], [0.438, 3.601, -13.229], [-1.418, 9.583, -13.264], [2.584, 7.551, -13.32], [-4.417, 8.524, -13.222], [-4.514, 3.651, -11.782], [0.564, 8.511, -11.772], [0.449, 1.875, -11.322], [-4.506, 10.236, -11.301], [-0.045, 5.287, -11.197], [-3.978, 6.811, -11.184], [-2.18, 9.961, -10.381], [-2.014, 6.015, -9.903], [-5.829, 6.126, -9.695], [-1.813, 1.96, -10.193], [1.797, 5.896, -9.685], [-5.981, 3.913, -8.631], [-1.933, 8.098, -8.603], [-2.079, 3.929, -8.592], [-6.018, 8.013, -8.236], [1.99, 8.06, -8.544], [-4.046, 3.938, -7.129], [-3.898, 8.031, -7.049], [-7.984, 3.998, -7.172], [0.009, 8.094, -7.107], [-0.111, 3.994, -7.036], [-4.013, 2.011, -5.637], [-3.99, 5.977, -5.697], [-3.988, 10.048, -5.673], [-0.014, 1.965, -5.675], [-0.023, 6.05, -5.69], [2.005, 6.015, -4.253], [-2.005, 2.005, -4.253], [-2.005, 6.015, -4.253], [-2.005, 10.024, -4.253], [-6.015, 6.015, -4.253], [2.005, 8.019, -2.835], [-2.005, 4.01, -2.835], [-2.005, 8.019, -2.835], [-6.015, 4.01, -2.835], [2.005, 4.01, -2.835], [-4.01, 8.019, -1.418], [4.01, 8.019, -1.418], [0.0, 4.01, -1.418], [0.0, 8.019, -1.418], [-4.01, 4.01, -1.418], [-4.01, 10.024, 0.0], [0.0, 2.005, 0.0], [0.0, 6.015, 0.0], [-4.01, 2.005, 0.0], [-4.01, 6.015, 0.0], [-2.005, 6.015, 1.418], [-2.005, 10.024, 1.418], [-6.015, 6.015, 1.418], [2.005, 6.015, 1.418], [-2.005, 2.005, 1.418], [-2.005, 8.019, 2.835], [-6.015, 4.01, 2.835], [2.005, 4.01, 2.835], [2.005, 8.019, 2.835], [-2.005, 4.01, 2.835], [0.0, 4.01, 4.253], [0.0, 8.019, 4.253], [-4.01, 4.01, 4.253], [-4.01, 8.019, 4.253], [0.0, 0.0, 4.253], [-0.014, 5.987, 5.681], [-4.014, 2.003, 5.661], [-3.998, 6.045, 5.684], [-4.057, 9.989, 5.681], [0.044, 2.038, 5.677], [-1.98, 2.123, 7.039], [-2.035, 9.909, 7.052], [-2.004, 6.03, 7.123], [-5.977, 6.143, 7.139], [1.96, 5.883, 7.14], [-5.974, 3.987, 8.276], [1.97, 8.041, 8.278], [-1.886, 4.075, 8.588], [-2.112, 7.966, 8.625], [-6.005, 8.018, 8.816], [-8.017, 4.014, 9.53], [-4.017, 3.856, 9.739], [0.042, 8.165, 9.752], [-0.0, 4.035, 10.415], [-4.0, 7.978, 10.462], [-0.554, 1.739, 11.051], [-3.497, 10.306, 11.076], [-0.079, 10.046, 11.528], [-5.191, 5.17, 11.58], [-2.068, 5.906, 11.615], [1.127, 6.88, 11.658], [-0.043, 5.054, 13.054], [-2.05, 1.09, 13.066], [-2.042, 11.028, 13.072], [-4.09, 7.001, 13.088], [-3.128, 4.061, 13.109], [-4.998, 10.026, 13.115], [0.914, 2.027, 13.12], [1.952, 4.037, 13.716], [-1.079, 3.081, 13.736], [3.961, 8.036, 13.738], [-3.036, 8.994, 13.756], [-2.042, 6.078, 13.767], [0.92, 7.082, 13.79], [-0.057, 10.034, 13.854], [-5.089, 5.025, 13.891], [-2.521, 7.558, 14.674], [0.401, 8.539, 14.718], [-1.559, 4.549, 14.77], [-0.569, 1.54, 14.794], [-3.547, 10.535, 14.796], [1.447, 5.542, 14.798], [-5.563, 6.55, 14.837], [-4.561, 3.526, 14.856], [-1.558, 9.512, 15.451], [-0.572, 6.571, 15.448], [2.461, 7.551, 15.477], [0.449, 3.535, 15.494], [-6.589, 4.532, 15.506], [-4.561, 8.533, 15.503], [-2.545, 2.537, 15.506], [-3.545, 5.542, 15.521], [0.451, 8.544, 17.252], [1.446, 5.544, 17.265], [-3.567, 10.55, 17.27], [-2.563, 7.539, 17.255], [-1.557, 4.54, 17.266], [-0.555, 1.53, 17.276], [-5.568, 6.538, 17.281], [-4.567, 3.537, 17.278], [-0.557, 6.548, 17.941], [0.447, 3.537, 17.953], [-4.571, 8.547, 17.954], [-3.564, 5.536, 17.965], [-2.56, 2.533, 17.954], [2.452, 7.543, 17.949], [-6.573, 4.532, 17.962], [-1.558, 9.542, 17.938], [0.948, 7.046, 18.992], [1.95, 4.04, 18.998], [-3.061, 9.046, 18.992], [-2.057, 6.042, 18.997], [-1.055, 3.037, 18.998], [3.956, 8.044, 19.002], [-5.067, 5.036, 19.008], [-0.053, 10.047, 18.992], [-1.057, 8.047, 19.681], [-0.054, 5.042, 19.684], [2.953, 6.041, 19.685], [-4.061, 7.046, 19.687], [-3.057, 4.034, 19.689], [1.949, 9.049, 19.684], [0.947, 2.033, 19.69], [-2.06, 11.045, 19.687], [0.952, 7.048, 21.452], [1.956, 4.037, 21.457], [-3.062, 9.05, 21.456], [-2.059, 6.041, 21.453], [-1.054, 3.035, 21.457], [-0.053, 0.028, 21.456], [-5.063, 5.038, 21.458], [-4.063, 2.033, 21.456], [-1.059, 8.048, 22.136], [-0.052, 5.041, 22.137], [2.953, 6.045, 22.142], [-4.064, 7.042, 22.143], [-3.061, 4.036, 22.144], [-2.058, 1.032, 22.142], [0.952, 2.031, 22.144], [-6.071, 3.036, 22.144], [-0.554, 6.545, 23.176], [0.454, 3.536, 23.185], [-4.564, 8.548, 23.187], [-3.56, 5.536, 23.193], [-2.559, 2.535, 23.19], [2.453, 7.551, 23.19], [-6.568, 4.538, 23.195], [-1.561, 9.552, 23.185], [0.447, 8.549, 23.868], [1.455, 5.546, 23.87], [-3.564, 10.556, 23.876], [-2.56, 7.54, 23.872], [-1.55, 4.538, 23.87], [-0.549, 1.53, 23.872], [-5.559, 6.537, 23.878], [-4.564, 3.536, 23.874]]}, "structure_relaxed_in_r2scan": {"lattice_angstrom": [[4.01, 8.019, 0.0], [-8.019, 4.01, 0.0], [-0.571, -3.51, 41.262]], "species": ["W", "W", "W", "W", "W", "W", "W", "W", "B", "B", "B", "B", "B", "B", "B", "B", "B", "B", "B", "B", "B", "B", "B", "B", "W", "W", "W", "W", "W", "W", "W", "W", "As", "As", "As", "As", "As", "As", "Ga", "Ga", "Ga", "Ga", "Ga", "As", "As", "As", "As", "As", "Ga", "Ga", "Ga", "Ga", "Ga", "As", "As", "As", "As", "As", "Ga", "Ga", "Ga", "Ga", "Ga", "As", "As", "As", "As", "As", "Ga", "Ga", "Ga", "Ga", "Ga", "As", "As", "As", "As", "As", "Ga", "Ga", "Ga", "Ga", "Ga", "As", "As", "As", "As", "As", "Ga", "Ga", "Ga", "Ga", "Ga", "As", "As", "As", "As", "As", "Ga", "Ga", "Ga", "Ga", "Ga", "As", "As", "As", "As", "As", "Ga", "Ga", "Ga", "Ga", "Ga", "As", "As", "As", "As", "As", "As", "W", "W", "W", "W", "W", "W", "W", "B", "B", "B", "B", "B", "B", "B", "B", "B", "B", "B", "B", "B", "B", "B", "B", "W", "W", "W", "W", "W", "W", "W", "W", "W", "W", "W", "W", "W", "W", "W", "W", "B", "B", "B", "B", "B", "B", "B", "B", "B", "B", "B", "B", "B", "B", "B", "B", "W", "W", "W", "W", "W", "W", "W", "W", "W", "W", "W", "W", "W", "W", "W", "W", "B", "B", "B", "B", "B", "B", "B", "B", "B", "B", "B", "B", "B", "B", "B", "B", "W", "W", "W", "W", "W", "W", "W", "W"], "cartesian_positions_angstrom": [[-3.998, 2.033, -15.682], [-5.009, 5.04, -15.667], [-8.004, 4.036, -15.667], [-0.994, 3.038, -15.636], [-1.991, 6.042, -15.671], [1.024, 7.042, -15.67], [-2.986, 9.047, -15.634], [-6.001, 8.045, -15.605], [-1.991, 1.048, -14.953], [-0.999, 8.066, -14.961], [-2.984, 4.017, -14.963], [-3.99, 7.034, -14.94], [-7.012, 6.045, -14.91], [-6.001, 3.017, -14.949], [0.008, 5.048, -14.938], [-4.991, 10.048, -14.91], [0.526, 8.543, -14.005], [-0.524, 1.541, -13.904], [-4.509, 3.541, -14.003], [-5.533, 6.569, -13.89], [-1.526, 4.529, -13.892], [-3.46, 10.542, -13.901], [-2.457, 7.554, -13.889], [1.55, 5.513, -13.89], [-6.554, 4.554, -13.265], [-3.512, 5.556, -13.299], [-0.47, 6.529, -13.298], [-2.532, 2.523, -13.207], [0.44, 3.564, -13.165], [-1.45, 9.561, -13.204], [2.567, 7.529, -13.267], [-4.425, 8.517, -13.163], [-4.51, 3.702, -11.703], [0.53, 8.382, -11.702], [0.576, 1.812, -11.235], [-4.58, 10.267, -11.232], [-0.08, 5.26, -11.146], [-3.922, 6.812, -11.143], [-2.232, 9.872, -10.45], [-2.002, 6.024, -9.806], [-5.729, 6.121, -9.627], [-1.767, 2.165, -10.414], [1.728, 5.933, -9.632], [-5.97, 3.873, -8.633], [-1.956, 8.131, -8.565], [-2.05, 3.921, -8.558], [-6.012, 8.033, -8.209], [1.968, 8.171, -8.617], [-4.045, 3.925, -7.12], [-3.905, 8.044, -7.009], [-8.011, 4.015, -7.213], [0.033, 8.119, -7.117], [-0.097, 3.996, -7.006], [-4.01, 2.012, -5.621], [-3.992, 5.97, -5.691], [-3.993, 10.079, -5.671], [-0.015, 1.958, -5.67], [-0.016, 6.07, -5.691], [2.005, 6.015, -4.253], [-2.005, 2.005, -4.253], [-2.005, 6.015, -4.253], [-2.005, 10.024, -4.253], [-6.015, 6.015, -4.253], [2.005, 8.019, -2.835], [-2.005, 4.01, -2.835], [-2.005, 8.019, -2.835], [-6.015, 4.01, -2.835], [2.005, 4.01, -2.835], [-4.01, 8.019, -1.418], [4.01, 8.019, -1.418], [0.0, 4.01, -1.418], [0.0, 8.019, -1.418], [-4.01, 4.01, -1.418], [-4.01, 10.024, 0.0], [0.0, 2.005, 0.0], [0.0, 6.015, 0.0], [-4.01, 2.005, 0.0], [-4.01, 6.015, 0.0], [-2.005, 6.015, 1.418], [-2.005, 10.024, 1.418], [-6.015, 6.015, 1.418], [2.005, 6.015, 1.418], [-2.005, 2.005, 1.418], [-2.005, 8.019, 2.835], [-6.015, 4.01, 2.835], [2.005, 4.01, 2.835], [2.005, 8.019, 2.835], [-2.005, 4.01, 2.835], [0.0, 4.01, 4.253], [0.0, 8.019, 4.253], [-4.01, 4.01, 4.253], [-4.01, 8.019, 4.253], [0.0, 0.0, 4.253], [-0.012, 5.989, 5.675], [-4.012, 2.006, 5.662], [-3.997, 6.038, 5.67], [-4.051, 9.996, 5.68], [0.056, 2.031, 5.684], [-1.976, 2.11, 7.038], [-2.03, 9.922, 7.055], [-2.008, 6.018, 7.104], [-5.957, 6.133, 7.144], [1.964, 5.873, 7.13], [-5.934, 3.986, 8.314], [1.952, 8.032, 8.273], [-1.852, 4.07, 8.585], [-2.15, 7.958, 8.6], [-5.997, 8.013, 8.812], [-8.023, 4.03, 9.526], [-3.939, 3.832, 9.792], [-0.008, 8.116, 9.728], [0.026, 4.049, 10.419], [-4.023, 7.997, 10.474], [-0.566, 1.759, 11.026], [-3.497, 10.312, 11.029], [-0.085, 9.976, 11.518], [-5.267, 5.15, 11.574], [-2.041, 5.932, 11.587], [1.152, 6.91, 11.645], [-0.028, 5.026, 13.034], [-2.038, 1.068, 13.05], [-2.066, 11.04, 13.05], [-4.094, 7.027, 13.084], [-3.098, 4.069, 13.067], [-4.994, 10.008, 13.109], [0.899, 2.048, 13.133], [1.957, 4.038, 13.749], [-1.079, 3.067, 13.741], [3.956, 8.035, 13.797], [-3.038, 9.002, 13.756], [-2.048, 6.064, 13.761], [0.931, 7.068, 13.793], [-0.055, 10.039, 13.838], [-5.086, 5.036, 13.865], [-2.517, 7.566, 14.643], [0.388, 8.532, 14.695], [-1.556, 4.556, 14.741], [-0.577, 1.537, 14.785], [-3.533, 10.533, 14.773], [1.425, 5.542, 14.763], [-5.562, 6.557, 14.818], [-4.561, 3.513, 14.822], [-1.553, 9.512, 15.454], [-0.593, 6.574, 15.46], [2.462, 7.531, 15.48], [0.436, 3.571, 15.491], [-6.572, 4.521, 15.503], [-4.58, 8.547, 15.498], [-2.568, 2.561, 15.492], [-3.542, 5.516, 15.51], [0.459, 8.552, 17.216], [1.453, 5.539, 17.24], [-3.568, 10.545, 17.241], [-2.576, 7.529, 17.223], [-1.564, 4.528, 17.237], [-0.558, 1.53, 17.244], [-5.565, 6.543, 17.251], [-4.568, 3.542, 17.252], [-0.56, 6.55, 17.91], [0.448, 3.538, 17.932], [-4.571, 8.546, 17.937], [-3.572, 5.535, 17.939], [-2.562, 2.534, 17.932], [2.459, 7.544, 17.925], [-6.576, 4.537, 17.937], [-1.553, 9.538, 17.916], [0.943, 7.048, 18.968], [1.948, 4.04, 18.986], [-3.058, 9.046, 18.972], [-2.06, 6.041, 18.97], [-1.058, 3.036, 18.983], [3.956, 8.042, 18.982], [-5.068, 5.038, 18.993], [-0.057, 10.046, 18.972], [-1.058, 8.041, 19.647], [-0.058, 5.049, 19.651], [2.95, 6.042, 19.661], [-4.058, 7.049, 19.661], [-3.059, 4.039, 19.658], [1.945, 9.042, 19.652], [0.946, 2.031, 19.667], [-2.061, 11.044, 19.658], [0.947, 7.045, 21.427], [1.952, 4.035, 21.426], [-3.066, 9.049, 21.428], [-2.064, 6.043, 21.43], [-1.055, 3.03, 21.428], [-0.059, 0.031, 21.439], [-5.07, 5.038, 21.437], [-4.067, 2.034, 21.428], [-1.06, 8.049, 22.104], [-0.055, 5.036, 22.104], [2.953, 6.045, 22.112], [-4.069, 7.039, 22.114], [-3.065, 4.036, 22.113], [-2.06, 1.027, 22.11], [0.948, 2.029, 22.12], [-6.073, 3.038, 22.121], [-0.558, 6.543, 23.15], [0.445, 3.538, 23.159], [-4.568, 8.546, 23.158], [-3.569, 5.537, 23.169], [-2.562, 2.533, 23.154], [2.453, 7.546, 23.169], [-6.572, 4.535, 23.18], [-1.559, 9.547, 23.158], [0.444, 8.548, 23.841], [1.45, 5.541, 23.845], [-3.564, 10.539, 23.862], [-2.563, 7.542, 23.847], [-1.557, 4.536, 23.843], [-0.561, 1.539, 23.859], [-5.575, 6.552, 23.863], [-4.561, 3.524, 23.859]]}}], "notes_on_the_results": {"notes": ["in cell 1 the two interfaces together are rich in the semiconductor's anions, as the search could choose among a face's endings and add atoms; a real contact with fewer to draw on could have another barrier", "the search could add or remove atoms at the chemical potentials given, as if from a reservoir, and the interface energy includes what that gained; had the two crystals been their only source, with pure elements left over, the same cells would give 2.41 J/m², or less if those elements reacted in turn", "the calculated gap is 0.2 to 0.4 eV narrower than the measured one"]}, "run_times": ["structure search with the learned potential PET-MAD, 2 runs (214 to 229 atoms): 1,183 to 1,895 s each on 16 vCPUs (AMD EPYC).", "r²SCAN relaxation in our DFT code (214 atoms): 680 s on 16 vCPUs (AMD EPYC).", "r²SCAN single point in our DFT code (214 atoms): 427 s on 60 vCPUs (AMD EPYC)."]}